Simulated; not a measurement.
{"material": "amorphous SiO₂/largely crystalline HfO₂ with an oxide layer of 75% W and 25% Y", "family": "dipole layers between amorphous silica and largely crystalline hafnia", "design": {"dopant": "Y", "codopant": "W", "share": 75}, "added_cations_1e14_per_cm2": {"W": 5.44, "Y": 1.81}, "method": "Learned potentials made this structure. NEP89 quenched the two films, and PET-MAD relaxed them, and then, with every mass set to 25 u, melted the middle of the stack at 5000 K, held it at 3200 K for 4.5 ps, cooled it to 1400 K in 9 ps and then to 100 K, and relaxed it. r²SCAN at 500 eV (PAW, Γ point, dipole correction) then relaxed it for up to 12 steps, towards 0.12 eV/Å. Atoms tagged 0 stayed where the potentials put them, and those tagged 2 moved as one body. The undoped stacks' and crystalline oxides' values were calculated beforehand in the DFT code, with the same PAW files. A threshold shift is the vacuum step of a blank, which is the same stack with a layer of HfO₂, less this stack's.", "check_against_measurements": "This method missed its check: for six elements, differences between mean shifts were 0.32 V off, where 0.25 was allowed and predicting no change gives 0.44. That supports a large change's direction, and not its size. The other quantities are unchecked. No measured shift was compared for W. Measured with Y alone, in other stacks: −0.14 V for 0.1 nm of its oxide, and −0.22 V for 0.7 nm (Zheng et al., IEEE Transactions on Electron Devices, 2022).", "limits": "There is no silicon channel, gate metal or fixed charge, and the layer was put at the interface by hand. The potentials have no explicit long-range electrostatics. PET-MAD's energies favour large dipoles more than r²SCAN's do, so it probably exaggerates differences between layers. The slab's free faces can set its gap. The melt's height is fixed by an assumed volume for each oxide, which the added thickness mostly repeats.", "note": "This is one small glass. Its step scatters from glass to glass by 0.6 to 1.2 V, depending on the layer, so only the mean of many is a prediction. A state's shares are as the DFT code divides it among the atoms, and another division would give other shares.", "zero_of_the_shifts": "The blank only adds HfO₂ to HfO₂, which should shift nothing, yet its vacuum step lies 0.26 ± 0.05 V from that of the stack with no layer, for an unknown cause. So the zero of these shifts is unsure by about that much, and those from the blank were mostly more negative than the measured ones. This layer's mean shift is negative from the blank and positive from the stack with no layer, so the calculation doesn't show which way it moves a threshold.", "threshold_shift_of_all_cells_V": {"mean": -0.235, "standard_error": 0.076, "cells": 127, "mean_from_the_stack_with_no_layer": 0.027}, "r2SCAN": {"vacuum_step_hafnia_less_silica_eV": -0.116, "slab_gap_eV": 3.152, "highest_filled_state_shares": {"O": 0.95, "Si": 0.0, "Hf": 0.04, "W": 0.0, "Y": 0.0}, "lowest_empty_state_shares": {"O": 0.38, "Si": 0.01, "Hf": 0.04, "W": 0.57, "Y": 0.0}, "threshold_shift_V": -1.454, "largest_force_left_eV_per_angstrom": 1.522, "dopants": {"W": {"effective_coordination_number": 4.21, "oxygen_bond_angstrom": 1.808, "share_of_its_oxygens_on_Si": 0.08, "share_of_its_oxygens_on_Hf": 0.56}, "Y": {"effective_coordination_number": 6.68, "oxygen_bond_angstrom": 2.361, "share_of_its_oxygens_on_Si": 0.0, "share_of_its_oxygens_on_Hf": 0.8}}, "Si_O_Si_bridges": 47, "oxygens_on_one_Si": 2, "O_O_bonds": 0}, "structure_from_the_learned_potentials": {"cell_angstrom": [10.5, 10.5, 30.0], "elements": "O Si Si O O Si Si O O Si O O O O O O Si Si O O O O O Si O O O O O Si O O Si Si Si O O O O O Si O Si O O Si O Si O O O O O O Si Si Si O Si O Si O O O O O Si Si Si O O O O O O O Hf O O Hf Hf O Hf O Hf O O Hf O O O Hf O O Hf O Hf O O Hf O O O O Hf O O O Hf Hf O O O Hf O Hf O Hf O O O Hf O Hf O Hf O O O Hf O O Hf O O Hf O Hf O O O Hf O O O O W O O O W O O O O O W W O O O Y O O Y O O W O O O O W", "tags": "01110110100100100000110011110000010110001101001101000110001101001101100012212112121121211212222111121122221221122221211121122112121112212211212211111111111111111111111111111", "positions_angstrom": [[3.617, 1.126, 7.153], [0.35, 1.118, 11.267], [8.053, 0.736, 11.648], [8.043, 0.783, 10.016], [2.63, 7.328, 5.326], [7.38, 5.497, 11.832], [3.141, 1.434, 11.219], [6.095, 4.151, 5.563], [7.338, 7.047, 12.438], [1.507, 3.139, 5.949], [9.418, 0.23, 5.78], [2.206, 8.447, 9.756], [2.141, 4.634, 5.71], [0.182, 6.115, 5.772], [6.104, 2.88, 9.918], [10.441, 2.784, 5.616], [6.279, 2.517, 5.753], [1.749, 6.162, 6.102], [7.219, 9.412, 6.631], [8.988, 1.961, 7.703], [3.274, 10.302, 11.446], [9.503, 1.339, 12.14], [2.459, 2.173, 5.052], [8.832, 9.543, 6.732], [8.606, 4.968, 12.914], [5.908, 6.27, 10.579], [8.684, 7.934, 10.367], [1.943, 8.04, 12.23], [9.32, 8.074, 6.336], [2.61, 7.685, 8.421], [4.846, 8.746, 6.093], [6.202, 2.205, 7.352], [6.778, 5.261, 6.553], [8.403, 8.182, 11.968], [9.443, 6.507, 6.708], [0.02, 1.47, 9.712], [6.86, 1.684, 12.15], [1.699, 2.822, 7.544], [9.465, 6.393, 8.339], [7.808, 2.2, 5.301], [0.631, 7.071, 12.244], [6.294, 4.287, 12.104], [3.26, 8.761, 5.869], [0.27, 6.441, 10.761], [5.09, 1.649, 5.036], [9.194, 1.832, 6.078], [2.984, 1.592, 9.619], [2.074, 9.232, 11.165], [9.324, 9.931, 8.231], [8.323, 5.357, 10.478], [3.969, 6.852, 8.735], [2.619, 8.9, 7.347], [6.53, 4.688, 8.053], [0.674, 10.029, 11.225], [5.895, 2.828, 11.526], [3.077, 2.262, 8.18], [6.088, 8.315, 6.999], [6.265, 6.781, 6.508], [9.341, 6.5, 9.944], [1.678, 1.878, 11.812], [3.602, 1.123, 5.522], [4.362, 2.308, 11.792], [8.343, 5.433, 6.209], [1.749, 6.509, 7.709], [7.901, 9.701, 12.147], [9.815, 7.884, 12.746], [5.746, 3.326, 8.43], [9.22, 0.912, 8.914], [5.385, 7.075, 9.409], [5.972, 8.356, 8.632], [3.092, 10.142, 5.019], [4.138, 3.494, 8.28], [0.029, 7.395, 19.552], [0.162, 7.791, 22.957], [0.211, 9.543, 24.912], [5.677, 4.235, 19.697], [1.577, 9.541, 23.437], [1.92, 9.47, 21.335], [0.716, 4.279, 18.868], [6.826, 2.534, 23.456], [9.01, 7.571, 20.798], [5.414, 0.789, 22.967], [3.86, 0.425, 17.722], [3.443, 9.025, 16.934], [9.417, 4.285, 24.548], [10.494, 2.49, 17.023], [8.27, 9.538, 24.978], [0.263, 4.187, 20.809], [4.164, 10.29, 19.698], [7.937, 4.284, 23.169], [9.937, 10.318, 17.429], [6.826, 6.035, 23.455], [3.012, 9.539, 24.972], [8.271, 6.038, 24.977], [1.576, 2.54, 23.435], [5.37, 7.254, 18.632], [5.661, 7.706, 20.695], [2.447, 1.518, 18.799], [6.713, 2.523, 21.416], [6.829, 9.536, 23.451], [5.9, 7.153, 16.279], [0.725, 8.046, 16.456], [5.456, 2.534, 24.928], [5.41, 4.284, 22.969], [1.576, 6.041, 23.437], [2.692, 7.791, 23.153], [3.332, 4.122, 18.79], [7.94, 7.786, 23.164], [9.416, 7.787, 24.547], [7.637, 4.129, 20.546], [6.818, 6.183, 21.307], [5.411, 7.78, 22.969], [8.27, 2.534, 24.981], [9.418, 0.788, 24.546], [5.456, 6.033, 24.928], [2.028, 7.629, 20.208], [0.16, 4.29, 22.956], [5.796, 0.899, 20.547], [8.268, 3.467, 18.835], [9.259, 9.384, 21.4], [0.213, 2.54, 24.913], [2.466, 0.844, 20.629], [3.101, 6.484, 15.236], [4.159, 4.288, 24.55], [5.455, 9.537, 24.919], [1.756, 3.003, 17.589], [9.202, 5.492, 20.835], [2.694, 0.789, 23.151], [6.308, 9.534, 21.328], [4.159, 7.787, 24.55], [3.866, 6.9, 20.77], [5.71, 10.073, 17.179], [9.241, 0.826, 21.136], [2.69, 4.293, 23.154], [0.212, 6.038, 24.914], [3.882, 7.175, 17.007], [0.165, 0.794, 22.956], [4.16, 0.787, 24.548], [5.513, 1.749, 18.581], [6.746, 10.276, 14.577], [7.943, 0.787, 23.161], [9.13, 1.778, 18.229], [3.013, 2.54, 24.964], [3.013, 6.041, 24.969], [9.233, 2.921, 21.276], [7.547, 7.99, 19.446], [1.048, 9.627, 17.224], [7.807, 0.795, 19.739], [2.424, 6.817, 18.365], [8.348, 3.182, 15.054], [7.072, 7.332, 17.65], [9.684, 5.639, 15.633], [1.67, 2.715, 21.336], [0.605, 3.689, 14.268], [7.827, 1.289, 16.709], [8.072, 8.631, 16.73], [9.412, 4.352, 14.439], [7.182, 10.219, 16.219], [8.184, 6.01, 17.744], [3.357, 4.068, 13.944], [1.764, 4.673, 16.388], [3.814, 4.291, 21.036], [4.096, 2.049, 20.996], [1.122, 5.934, 13.266], [0.228, 6.107, 17.597], [3.788, 2.42, 16.89], [1.583, 5.805, 21.268], [2.145, 5.05, 14.584], [1.997, 0.489, 16.482], [5.558, 4.557, 16.918], [0.017, 1.178, 19.719], [1.696, 9.409, 18.87], [4.915, 3.488, 18.1]]}, "structure_after_r2SCAN": {"cell_angstrom": [10.5, 10.5, 30.0], "elements": "O Si Si O O Si Si O O Si O O O O O O Si Si O O O O O Si O O O O O Si O O Si Si Si O O O O O Si O Si O O Si O Si O O O O O O Si Si Si O Si O Si O O O O O Si Si Si O O O O O O O Hf O O Hf Hf O Hf O Hf O O Hf O O O Hf O O Hf O Hf O O Hf O O O O Hf O O O Hf Hf O O O Hf O Hf O Hf O O O Hf O Hf O Hf O O O Hf O O Hf O O Hf O Hf O O O Hf O O O O W O O O W O O O O O W W O O O Y O O Y O O W O O O O W", "tags": "01110110100100100000110011110000010110001101001101000110001101001101100012212112121121211212222111121122221221122221211121122112121112212211212211111111111111111111111111111", "positions_angstrom": [[3.617, 1.126, 7.153], [0.275, 1.045, 11.288], [7.971, 0.709, 11.629], [7.987, 0.774, 9.99], [2.63, 7.328, 5.326], [7.137, 5.514, 11.742], [3.057, 1.341, 11.202], [6.095, 4.151, 5.563], [7.175, 7.061, 12.382], [1.507, 3.139, 5.949], [9.418, 0.23, 5.78], [2.16, 8.38, 9.775], [2.141, 4.634, 5.71], [0.182, 6.115, 5.772], [6.063, 2.832, 9.903], [10.441, 2.784, 5.616], [6.279, 2.517, 5.753], [1.749, 6.162, 6.102], [7.219, 9.412, 6.631], [8.988, 1.961, 7.703], [3.164, 10.209, 11.458], [9.42, 1.29, 12.132], [2.459, 2.173, 5.052], [8.832, 9.543, 6.732], [8.25, 4.914, 12.901], [5.862, 6.226, 10.541], [8.615, 7.893, 10.363], [1.801, 7.898, 12.251], [9.32, 8.074, 6.336], [2.61, 7.685, 8.421], [4.846, 8.746, 6.093], [6.202, 2.205, 7.352], [6.778, 5.261, 6.553], [8.296, 8.152, 11.964], [9.443, 6.507, 6.708], [-0.016, 1.423, 9.73], [6.781, 1.667, 12.112], [1.699, 2.822, 7.544], [9.465, 6.393, 8.339], [7.808, 2.2, 5.301], [0.481, 6.928, 12.315], [6.046, 4.286, 12.025], [3.26, 8.761, 5.869], [0.159, 6.332, 10.806], [5.09, 1.649, 5.036], [9.194, 1.832, 6.078], [2.959, 1.532, 9.594], [1.964, 9.12, 11.211], [9.324, 9.931, 8.231], [8.192, 5.337, 10.456], [3.969, 6.852, 8.735], [2.619, 8.9, 7.347], [6.53, 4.688, 8.053], [0.581, 9.948, 11.248], [5.783, 2.784, 11.505], [3.077, 2.262, 8.18], [6.088, 8.315, 6.999], [6.265, 6.781, 6.508], [9.264, 6.45, 9.954], [1.609, 1.809, 11.793], [3.602, 1.123, 5.522], [4.272, 2.224, 11.77], [8.343, 5.433, 6.209], [1.749, 6.509, 7.709], [7.806, 9.678, 12.116], [9.684, 7.811, 12.759], [5.746, 3.326, 8.43], [9.187, 0.904, 8.92], [5.37, 7.088, 9.402], [5.972, 8.356, 8.632], [3.092, 10.142, 5.019], [4.138, 3.494, 8.28], [-1.056, 6.878, 19.914], [-1.036, 7.188, 23.278], [-0.987, 8.94, 25.233], [4.565, 3.577, 20.059], [0.379, 8.938, 23.758], [0.745, 8.902, 21.606], [-0.348, 3.869, 19.19], [5.628, 1.931, 23.777], [8.037, 7.032, 21.258], [4.216, 0.186, 23.288], [2.79, -0.061, 17.915], [2.676, 8.486, 17.428], [8.219, 3.682, 24.869], [9.477, 2.05, 17.374], [7.071, 8.936, 25.298], [-0.907, 3.654, 21.119], [2.986, 9.764, 19.888], [6.739, 3.681, 23.49], [8.754, 9.966, 17.547], [5.628, 5.432, 23.776], [1.814, 8.936, 25.293], [7.073, 5.435, 25.298], [0.378, 1.937, 23.756], [4.372, 6.609, 19.034], [4.554, 7.075, 21.09], [1.283, 1.026, 18.936], [5.573, 1.877, 21.733], [5.631, 8.933, 23.772], [4.954, 6.633, 16.69], [-0.417, 7.581, 16.756], [4.258, 1.931, 25.249], [4.212, 3.681, 23.29], [0.377, 5.438, 23.758], [1.494, 7.188, 23.474], [2.281, 3.675, 19.1], [6.742, 7.183, 23.485], [8.218, 7.184, 24.868], [6.482, 3.569, 20.975], [5.535, 5.449, 21.688], [4.213, 7.177, 23.29], [7.072, 1.931, 25.302], [8.22, 0.185, 24.867], [4.258, 5.43, 25.249], [0.929, 7.093, 20.52], [-1.038, 3.687, 23.277], [4.566, 0.312, 20.835], [7.293, 3.052, 19.256], [8.031, 8.87, 21.845], [-0.985, 1.937, 25.234], [1.161, 0.282, 20.755], [2.303, 6.125, 15.616], [2.961, 3.685, 24.87], [4.257, 8.934, 25.239], [0.723, 2.691, 17.877], [8.034, 4.96, 21.298], [1.496, 0.186, 23.472], [5.095, 8.971, 21.63], [2.961, 7.184, 24.87], [2.728, 6.354, 21.055], [4.38, 10.231, 16.474], [8.002, 0.283, 21.446], [1.492, 3.69, 23.474], [-0.986, 5.435, 25.235], [2.914, 6.649, 17.477], [-1.033, 0.191, 23.276], [2.962, 0.184, 24.869], [4.392, 1.167, 18.834], [6.477, 9.974, 14.698], [6.744, 0.184, 23.482], [8.069, 1.358, 18.556], [1.815, 1.937, 25.285], [1.815, 5.438, 25.29], [8.091, 2.349, 21.642], [6.485, 7.306, 19.969], [-0.152, 9.199, 17.446], [6.68, 0.262, 19.968], [1.306, 6.345, 18.659], [7.664, 2.676, 14.617], [6.058, 6.934, 18.068], [8.714, 5.056, 15.847], [0.501, 2.175, 21.618], [-0.053, 3.453, 14.279], [6.729, 1.165, 16.995], [6.643, 8.561, 17.399], [8.716, 4.009, 14.406], [6.165, 10.095, 16.371], [7.338, 5.758, 17.961], [2.717, 3.706, 14.396], [0.78, 4.285, 16.579], [2.636, 3.656, 21.369], [2.87, 1.442, 21.24], [0.824, 5.744, 13.344], [-0.852, 5.653, 17.877], [2.69, 2.054, 17.162], [0.425, 5.258, 21.596], [1.441, 4.725, 14.838], [1.002, -0.2, 16.623], [4.608, 4.025, 17.3], [-1.088, 0.594, 20.088], [0.498, 8.979, 19.091], [3.855, 2.953, 18.408]]}, "run_times": ["melt and quench of 2 cells with the learned potential PET-MAD, 64 runs (173 atoms): 2,105 to 6,368 s each on 4 vCPUs (AMD EPYC, Intel Xeon).", "r²SCAN relaxation, 128 runs (173 atoms): 142 to 796 s each on 16 vCPUs (AMD EPYC, Intel Xeon).", "HSE06 single point, 4 runs (173 atoms): 520 to 941 s each on 16 vCPUs (AMD EPYC, Intel Xeon)."]}